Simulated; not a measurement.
{"formula": "Ga3Sn5", "space_group": "Cmmm", "property": "optical response and colour of a metal", "method": {"name": "r²SCAN", "program": "dft", "known_error": "In our tests on 21 metals, its reflectance near 633 nm missed the measured one by 4 percentage points in the median, but by 19 to 28 in copper, TiN and AuAl₂, and in an earlier test by 38 in VN."}, "notes": ["The spectrum is that of independent particles, without local fields or spin–orbit coupling. The free electrons' damping isn't calculated, but taken as 0.1 eV. The transitions between bands are smeared by 0.1 eV, and their lifetimes, which would smooth peaks and dips, are left out.", "A reflectance is a flat surface's at normal incidence, and the colour is that of its mirror reflection in daylight. They and ε are means over polarisations. The film is free-standing and has that mean ε, and the sunlight is AM1.5G. The sphere is far smaller than the wavelength, and a value for a range is a mean over photon energy.", "The lowest plasmon is taken as the first energy at which ε₁ rises through zero with an ε₂ under 2, or under 5 if that zero is sharp. The strongest peak of energy loss can lie far higher. Over 8 eV ε₁ often grazes zero, so the plasmon can be many eV wide, and another zero could have counted. Its energy hasn't been tested against measurement.", "The remaining notes are on the crystal's structure and ground state.", "r²SCAN puts grey tin, the reference for Sn, about 0.1 eV per atom too far below white tin, the metal (against the real difference in Mehl et al., arXiv:2010.07168). So a metal's formation energy can be about 0.1 eV too high for each Sn atom, as our fit to measured intermetallics also finds, with a wide scatter. That changes its energy above the hull only where elemental Sn is a competing phase."], "structure": {"cell": {"a": 8.979, "b": 10.255, "c": 4.198}, "sites": [["Ga", "2a", 0, 0, 0], ["Ga", "4j", 0, 0.2492, 0.5], ["Sn", "2b", 0.5, 0, 0], ["Sn", "4e", 0.25, 0.25, 0], ["Sn", "4h", 0.2275, 0, 0.5]], "relaxed_in": "r²SCAN", "starting_structure": "a calculated one from the Open Quantum Materials Database"}, "values": {"unscreened_plasma_energy_of_free_electrons_eV": 10.07, "least_unscreened_plasma_energy_over_polarisations_eV": 9.77, "polarisation_of_plasmon_and_onset": "none, as they are those of the mean ε", "lowest_plasmon_eV": 13.39, "interband_onset_eV": null, "reflectance_percent": {"450 nm": 87, "550 nm": 85, "633 nm": 83, "650 nm": 83}, "permittivity_at_633_nm": {"ε1": -39, "ε2": 31}, "interband_ε2": {"0.5 eV": 93, "0.75 eV": 36, "1 eV": 25, "1.25 eV": 22, "1.5 eV": 30, "2 eV": 29, "3 eV": 7.9, "5 eV": 1.5}, "plasmonic_quality_−ε1/ε2_at_633_nm": 1.2, "colour_CIELAB": {"L*": 94, "a*": -1, "b*": -2, "C*": 2}, "sunlight_absorbed_by_an_opaque_piece_percent": 12, "daylight_through_a_10_nm_film_percent": 9, "width_of_hyperbolic_range_eV": 0.0, "absorption_of_a_small_sphere_in_water_um2_per_um3": {"400 to 700 nm": 4.0, "700 to 1350 nm": 1.4}, "mean_interband_ε2_from_800_to_2500_nm": 34}, "ground_state": {"method": "r²SCAN", "program": "dft", "energy_above_hull_meV_per_atom": 227, "magnetic_order": "none"}, "notes_on_the_results": {"notes": ["The free electrons' plasma energy is 10.07 eV (10.4 along a, 9.8 along b and 10.0 along c). With the transitions between bands, the lowest plasmon lies at 13.39 eV, where the mean ε₁ rises through zero and ε₂, with the free electrons' part, is 0.13.", "Up to 8 eV, the mean ε₂ of the transitions between bands has a local peak of 37 at 1.7 eV. It is already over 1 at 0.3 eV, the lowest energy that is looked at, so no onset is given. A clear window, in which it stays under 1 just above the plasmon, is looked for only where the plasmon lies under 5 eV.", "At 633 nm, depending on the polarisation, it reflects 86% along a, 83% along b and 80% along c, a contrast of 6 points.", "The absorption of a small sphere of it in water has no strong, clear peak between 0.5 and 5 eV, but rises to 39 μm² per μm³ by 5 eV. The sphere's plasmon needs ε₁ near −3.5 and a small ε₂."]}, "run_times": {"this_property": ["r²SCAN single point with independent-particle optics (8 atoms, 300 k-points, 150-point k-mesh for the optics, 113 bands, k·p interpolation between the k-points): 2.8 min on 4 vCPUs (Intel Xeon)."]}}